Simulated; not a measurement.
{"formula": "FeTi3Sn2(PO4)6", "space_group": "P1", "property": "Mössbauer parameters", "of": {"nucleus": "119Sn"}, "method": {"name": "r²SCAN", "program": "dft", "known_error": "In our tests its isomer shifts missed 27 measured ones by 0.12 mm/s on average, and its splittings were typically a quarter off, and too large for tin(II)."}, "notes": ["The parameters are for atoms at rest. Velocities are for the γ ray of 23.87 keV. They are calculated without the U, on the structure and in the magnetic order that r²SCAN+U gave. The splitting has the sign of eQVzz, for the excited level's tabulated quadrupole moment Q of −132 mb (Stone, IAEA, INDC(NDS)-0833, 2021). A site's number counts its element's sites in the structure's order.", "The hyperfine field rests on the calculated magnetic order, leaves out its orbital and dipolar parts, and isn't given as a value. At Sb in Pd₂MnSb it was 15% too large (Phys. Rev. C 13, OSTI 7362589).", "The isomer shift is against CaSnO₃ or SnO₂, from the density at the nucleus by a straight line that is fitted to the measured shifts of 27 sites. How well it ranks similar crystals hasn't been tested.", "Spin–orbit coupling is left out, which can move the gradients at and beside Sn. In our tests it moved some heavy elements' by next to nothing, and Bi's in Bi₂Se₃ by over half.", "The gradients are those of the magnetic state, whose order, uneven filling of the orbitals or slight distortion can give a site a gradient or an asymmetry that the structure's symmetry forbids.", "The remaining notes are on the crystal's structure and ground state.", "In our tests on oxides, the gap in r²SCAN with a U missed measured ones by 0.5 eV on average, and was about as often too wide as too narrow.", "r²SCAN+U can choose the wrong magnetic order, or give one to a crystal that really has none.", "With a U, an order of the d orbitals can distort a crystal far more than it really does."], "caution": "The crystal's structure or ground state is in some doubt; see the notes after the results.", "structure": {"cell": {"a": 8.374, "b": 8.376, "c": 9.143, "alpha": 90.04, "beta": 117.13, "gamma": 119.96}, "sites": [["Fe", "1a", 0, 0, 0], ["Ti", "1a", 0.0244, 0.5127, 0.5374], ["Ti", "1a", 0.6107, 0.3056, 0.9181], ["Ti", "1a", 0.6307, 0.8163, 0.4467], ["Sn", "1a", 0.2641, 0.1332, 0.3976], ["Sn", "1a", 0.3534, 0.6774, 0.029], ["P", "1a", 0.1038, 0.4172, 0.2267], ["P", "1a", 0.1111, 0.2061, 0.733], ["P", "1a", 0.5246, 0.9062, 0.7315], ["P", "1a", 0.5404, 0.1235, 0.2286], ["P", "1a", 0.8099, 0.6882, 0.2271], ["P", "1a", 0.8231, 0.619, 0.732], ["O", "1a", 0.0037, 0.8024, 0.8784], ["O", "1a", 0.0697, 0.2033, 0.8771], ["O", "1a", 0.0732, 0.2189, 0.2056], ["O", "1a", 0.1226, 0.4769, 0.3932], ["O", "1a", 0.1492, 0.3889, 0.6796], ["O", "1a", 0.2884, 0.7614, 0.6778], ["O", "1a", 0.307, 0.1973, 0.7811], ["O", "1a", 0.3255, 0.571, 0.2466], ["O", "1a", 0.3526, 0.134, 0.2082], ["O", "1a", 0.4916, 0.9212, 0.2475], ["O", "1a", 0.5366, 0.8866, 0.5662], ["O", "1a", 0.5582, 0.1425, 0.0705], ["O", "1a", 0.58, 0.1105, 0.7791], ["O", "1a", 0.6529, 0.5133, 0.0686], ["O", "1a", 0.6648, 0.4687, 0.7775], ["O", "1a", 0.6712, 0.8683, 0.8753], ["O", "1a", 0.6763, 0.7564, 0.2475], ["O", "1a", 0.6805, 0.6532, 0.5678], ["O", "1a", 0.7479, 0.2698, 0.3948], ["O", "1a", 0.9143, 0.0292, 0.5682], ["O", "1a", 0.9146, 0.6453, 0.3926], ["O", "1a", 0.9172, 0.5303, 0.6791], ["O", "1a", 0.9271, 0.4163, 0.0689], ["O", "1a", 0.9876, 0.8561, 0.2067]], "relaxed_in": "r²SCAN+U (U = 2.5 eV on Fe and 1.4 eV on Ti)", "starting_structure": "a calculated one from the Materials Project"}, "values": {"sites": {"Sn1": {"isomer_shift_mm_per_s": 3.52, "quadrupole_splitting_mm_per_s": 1.93, "Vzz_1e21_V_per_m2": -23.3, "asymmetry": 0.02, "Vzz_axis": "at 47° to its shortest bond (to O)", "contact_hyperfine_field_T": null}, "Sn2": {"isomer_shift_mm_per_s": 3.92, "quadrupole_splitting_mm_per_s": 1.84, "Vzz_1e21_V_per_m2": -22.2, "asymmetry": 0.01, "Vzz_axis": "at 41° to its shortest bond (to O)", "contact_hyperfine_field_T": null}}, "mean_isomer_shift_mm_per_s": 3.72}, "ground_state": {"method": "r²SCAN+U", "program": "dft", "energy_above_hull_meV_per_atom": 5, "magnetic_order": "ferromagnetic", "kind_of_order_is_decided_in_this_method": false}, "notes_on_the_results": {"notes": ["At Sn1 the calculation gives a contact hyperfine field of zero.", "At Sn2 the calculation gives a contact hyperfine field of +1.0 T, counted as positive along the crystal's net spin moment.", "By Löwdin's projections, Sn1's valence shell holds 1.81 s and 1.14 p electrons, of which the p orbital along the axis of Vzz holds 0.57 electrons, and the two across it 0.29 each on average; Sn2's valence shell holds 1.86 s and 1.05 p electrons, of which the p orbital along the axis of Vzz holds 0.50 electrons, and the two across it 0.28 each on average. These counts move charge from anions to cations, so they compare only between sites with like neighbours, and to about 0.03 electron. In our tests such counts followed large changes of a gradient, but not always those of about 10%. In a few test crystals an s electron was worth about +3.6 mm/s of shift, and a p electron −0.4.", "The remaining notes are on the crystal's structure and ground state.", "The crystal's structure is within 0.1 Å of space group R3.", "The crystal's relaxation began in space group R3 with 36 atoms in the primitive cell, and didn't keep that symmetry.", "The magnetic order is undecided, since the lowest states are too close to rank with confidence. The spins lie 8.4 Å or more apart and hardly couple, so they would be paramagnetic at all but the lowest temperatures.", "The electrons with a U may settle in several states, and this is the lowest that a search found in this cell."]}, "run_times": {"this_property": ["r²SCAN single point, 3 runs (36 atoms, spin-polarised): from 1.7 min (3×3×3 k-mesh) to 4.8 min (100 k-points) on 16 vCPUs (AMD EPYC), summing to 11 min.", "r²SCAN single point with electric field gradients (36 atoms, 100 k-points, spin-polarised): 4.3 min on 16 vCPUs (AMD EPYC).", "Together these used 4.1 vCPU-hours."]}}